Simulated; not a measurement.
{"subject": "A step of wet etching: the Si–N bond of Si(OH)₃–NH₂, attacked in water by HF₂⁻, with 3 further water molecules", "context": "The cluster is a free molecule that stands for one site of silicon nitride, with no lattice to hold it. The etchant is met in buffered and dilute HF. Clusters and etchants are crossed systematically, so this needn't be a workable etch, and one step's rate isn't a film's etch rate.", "cluster_smiles": "O[Si:1](O)(O)[NH2:2]", "etchant_smiles": "[F-:3].F", "numbered_atoms": "1 is the centre, 2 leaves it, and 3 or an atom like it attacks. Protons on N, O, S and halogens are free to move, so the names are of the starting forms.", "total_charge": -1, "method": {"search": "A learned potential (OrbMol-v2), with a correction for the solvent that we fitted to DFT, searched at random for the complexes, intermediates and saddles, with protons passing directly or by way of the other molecules. It kept only paths on which the named etchant breaks the named bond, though a water may bind the centre too, and which leave the cluster's other bonds whole. So an attack by another of the molecules, on another bond or on a capping group may be faster. Most of that search ran on a quicker network that we taught to copy the potential, which then refined the lowest. All structures are closed shells, so no path by way of radicals, or of the solid's own electrons and holes, was searched.", "structures_and_vibrations": "B3LYP-D4 in PySCF, in a C-PCM continuum of water with SMD's radii (but at least 2 Å for metals), then converged the lowest candidates, followed each saddle downhill to both its ends by relaxations in short steps, and gave the vibrations, by differences of its forces. Its basis is def2-SVP on H to F, and def2-TZVP on heavier atoms without the main groups' f functions, with diffuse functions on N, chalcogens and halogens. Every structure, vibration and energy here is from DFT or beyond. ", "energies": "Final energies are single points by PySCF, in the def2-TZVPD basis with density fitting, in SMD's continuum of water at 25 °C, with SMD18's radii for Br and I and at least 2 Å for each metal. Elements past Kr have def2's scalar-relativistic core potentials, and there is no other relativity, no spin–orbit coupling and no counterpoise correction. The second continuum is C-PCM, with 1.2 times the van der Waals radii (1.32 Å for H, and at least 2.4 Å for metals) and no surface tensions. The values in a vacuum are on the same structures. There most ions with two or more negative charges don't bind their last electrons, which only the basis holds in. CCSD(T) is a composite estimate of its basis limit in a vacuum, with ωB97M-V's solvation energy added: Hartree–Fock in quadruple zeta, MP2's correlation extrapolated from triple and quadruple zeta (both by PySCF), and Psi4's DLPNO-CCSD(T) less its local MP2 in triple zeta, with its normal cut-offs, but for a tight one on pairs and looser ones on triples. The bases are jun-cc-pV(n+d)Z for H, B to F and Al to Cl, cc-pwCVnZ for the d block, and aug-cc-pwCVnZ less its highest diffuse shell for the heavier p block, with core potentials from Cu on. The d block's outer cores and the heavier p block's d shells are correlated, and other cores are frozen. On 14 small reactions of ours, the local approximation was 0.014 eV (0.6% of their mean size) from canonical CCSD(T) on average, and at most 0.04 eV (3%), and bound every complex a little too weakly.", "charges_and_bond_orders": "Charges, Wiberg's bond orders (both in intrinsic atomic orbitals) and frontier levels are ωB97M-V's in SMD. Atoms are numbered by their lines in that point's own structure, and angles are in degrees.", "free_energies": "A free energy adds to each method's energy the zero-point and thermal terms of a rigid rotor and harmonic oscillator, with Grimme's free-rotor entropy for soft modes, at 1 mol/L. Each state is the lowest arrangement that was found for it, with no symmetry number or entropy of conformers, so values are for one bond. Changes of conformer and of hydrogen bonds, the moves of protons away from an intermediate's centre or within the reactants' and products' complexes, and a metal's uptake of water are all taken to be fast.", "barriers_and_rates": "The barrier is the largest rise in free energy along the path, from the separate reactants, their complex, or any intermediate that is reached before that rise's top. B3LYP-D4, with estimated thermal terms, judges which minima off the path are so reached. But where such a minimum seemed deep enough to raise the barrier, and its way in lay within about 30 kJ/mol of that top, ωB97M-V at 25 °C settles it for all methods. Every method's barrier is along the path that is lowest by ωB97M-V, which needn't be its own lowest. Rates are Eyring's, with no tunnelling or recrossing. The continuum is that of pure water at 25 °C at every temperature, which is a rough stand-in for a hot or concentrated bath, and its own entropy is counted in the energy. Bringing molecules together costs a gas's entropy here, so a barrier from the separate reactants probably grows too fast with temperature, by roughly 15 kJ/mol in 100 K, and these rates give no reliable activation energy."}, "known_errors": "These calculations missed their check against measurements, in every method. On 31 measured rates of molecules in water, ωB97M-V's barriers are 13 kJ/mol (17%) off on average, which is over a hundredfold in rate. It orders 49 of 53 clearly different pairs of molecules' rates rightly, but its differences are about as far off as the measured ones are large. Against 19 etch rates of Si, Ge and their compounds, each taken as one site's barrier, it's 27 kJ/mol (30%) off, and orders only 16 of 21 clear pairs rightly, so it doesn't predict selectivities. Its 22 activation energies are 30 kJ/mol (51%) too low on average. No molecule tested an oxidation, fluoride's attack on Si, or any bond of Si or Ge but Si–O, and nothing tested HfO₂, ZrO₂, a low-k film or any III–V compound but AlN. For Si–N bonds, ωB97M-V's barriers are 38 kJ/mol (40%) too low on average against six etch rates of silicon nitride, and they wrongly make it faster than silica in dilute HF. In our own tests, three new searches in place of the one, with an earlier and less thorough way of following them up, moved 102 barriers by 4 kJ/mol (6%) on average, 13 of them by over 10, and by at most 26. Converging and vibrating the structures again in a triple-zeta basis on every atom moved 21 smaller cases' barriers by 1.2 kJ/mol (1.4%) on average, and by at most 4. The forces leave out the grid's response. Adding it, on a finer grid, moved 34 structures' free energies by 0.3 kJ/mol on average (0.4% of a typical barrier), and by at most 3.", "separate_reactants": {"about": "The zero of every level is the cluster alone at 1 mol/L, and the etchant together with its waters at 1 mol/L, each in the continuum. The etchant's waters are arranged as in a further search, for forms with fewer hydrogen bonds, whose softer vibrations lower the free energy. ", "cluster": {"centre": "Si2", "centre's_charge": 1.91, "centre's_neighbours": [{"atoms": "Si2–N1", "group": "NH₂, which leaves", "length_ang": 1.694, "bond_order": 0.83, "charge": -1.07, "hydrogen_bonds_accepted": 0}, {"atoms": "Si2–O3", "group": "OH", "length_ang": 1.649, "bond_order": 0.73, "charge": -0.92, "hydrogen_bonds_accepted": 0, "angle_from_the_leaving_atom": 118}, {"atoms": "Si2–O4", "group": "OH", "length_ang": 1.646, "bond_order": 0.74, "charge": -0.92, "hydrogen_bonds_accepted": 0, "angle_from_the_leaving_atom": 104}, {"atoms": "Si2–O5", "group": "OH", "length_ang": 1.644, "bond_order": 0.73, "charge": -0.92, "hydrogen_bonds_accepted": 0, "angle_from_the_leaving_atom": 111}], "highest_filled_eV": -10.012, "lowest_empty_eV": 0.642}, "etchant_with_its_waters": {"molecules": "HF₂⁻ + 3 H₂O", "highest_filled_eV": -11.33, "imaginary_modes_counted_as_real_per_cm": ["52i"]}}, "mechanism": "associative: the centre takes a new group, and the bond breaks afterwards", "lowest_path_found": [{"point": "the reactants' complex", "molecules": "SiH₆NO₃⁺ + 2 F⁻ + 3 H₂O", "free_energy_at_25_C_kJ_per_mol": {"ωB97M-V": 21.5, "PBE0-D3(BJ)": 8.3, "r²SCAN-D4": 1.8, "LC-ωPBE-D3(BJ)": 19.6, "CCSD(T)": 27.8, "ωB97M-V in C-PCM": 16.4}, "energy_without_thermal_terms_by_ωB97M-V_kJ_per_mol": -63.8, "centre": "Si2", "centre's_charge": 1.93, "centre's_neighbours": [{"atoms": "Si2–N5", "group": "NH₃, which leaves", "length_ang": 1.833, "bond_order": 0.53, "charge": -0.83, "hydrogen_bonds_accepted": 0}, {"atoms": "Si2–O1", "group": "OH", "length_ang": 1.621, "bond_order": 0.8, "charge": -0.94, "hydrogen_bonds_accepted": 0, "angle_from_the_leaving_atom": 106}, {"atoms": "Si2–O3", "group": "OH", "length_ang": 1.619, "bond_order": 0.8, "charge": -0.96, "hydrogen_bonds_accepted": 0, "angle_from_the_leaving_atom": 104}, {"atoms": "Si2–O4", "group": "OH", "length_ang": 1.6, "bond_order": 0.86, "charge": -0.97, "hydrogen_bonds_accepted": 0, "angle_from_the_leaving_atom": 107}]}, {"point": "saddle 1", "what": "Between the two ends of its descents, Si2–F6 forms.", "unstable_mode_per_cm": "131i", "that_mode_mostly_changes": ["Si2–F6"], "free_energy_at_25_C_kJ_per_mol": {"ωB97M-V": 40.4, "PBE0-D3(BJ)": 37.9, "r²SCAN-D4": 23.2, "LC-ωPBE-D3(BJ)": 44.6, "CCSD(T)": 51.6, "ωB97M-V in C-PCM": 42.2}, "energy_without_thermal_terms_by_ωB97M-V_kJ_per_mol": -52.4, "centre": "Si2", "centre's_charge": 1.9, "centre's_neighbours": [{"atoms": "Si2–N5", "group": "NH₃, which leaves", "length_ang": 1.864, "bond_order": 0.5, "charge": -0.78, "hydrogen_bonds_accepted": 0}, {"atoms": "Si2–O1", "group": "OH", "length_ang": 1.607, "bond_order": 0.83, "charge": -0.96, "hydrogen_bonds_accepted": 0, "angle_from_the_leaving_atom": 100}, {"atoms": "Si2–O3", "group": "OH", "length_ang": 1.621, "bond_order": 0.8, "charge": -0.93, "hydrogen_bonds_accepted": 0, "angle_from_the_leaving_atom": 97}, {"atoms": "Si2–O4", "group": "OH", "length_ang": 1.638, "bond_order": 0.75, "charge": -0.93, "hydrogen_bonds_accepted": 0, "angle_from_the_leaving_atom": 95}, {"atoms": "Si2–F6", "group": "F", "length_ang": 2.478, "bond_order": 0.14, "charge": -0.7, "hydrogen_bonds_accepted": 2, "angle_from_the_leaving_atom": 168}]}, {"point": "intermediate 1", "what": "an adduct", "molecules": "SiH₆NO₃F + F⁻ + 3 H₂O", "free_energy_at_25_C_kJ_per_mol": {"ωB97M-V": -25.6, "PBE0-D3(BJ)": -24.3, "r²SCAN-D4": -34.7, "LC-ωPBE-D3(BJ)": -21.3, "CCSD(T)": -24.9, "ωB97M-V in C-PCM": -21.9}, "energy_without_thermal_terms_by_ωB97M-V_kJ_per_mol": -114.9, "centre": "Si2", "centre's_charge": 1.9, "centre's_neighbours": [{"atoms": "Si2–N5", "group": "NH₃, which leaves", "length_ang": 1.962, "bond_order": 0.43, "charge": -0.78, "hydrogen_bonds_accepted": 0}, {"atoms": "Si2–O1", "group": "OH", "length_ang": 1.683, "bond_order": 0.67, "charge": -0.9, "hydrogen_bonds_accepted": 1, "angle_from_the_leaving_atom": 86}, {"atoms": "Si2–O3", "group": "OH", "length_ang": 1.676, "bond_order": 0.7, "charge": -0.93, "hydrogen_bonds_accepted": 0, "angle_from_the_leaving_atom": 86}, {"atoms": "Si2–O4", "group": "OH", "length_ang": 1.654, "bond_order": 0.74, "charge": -0.95, "hydrogen_bonds_accepted": 0, "angle_from_the_leaving_atom": 93}, {"atoms": "Si2–F6", "group": "F", "length_ang": 1.711, "bond_order": 0.5, "charge": -0.65, "hydrogen_bonds_accepted": 0, "angle_from_the_leaving_atom": 176}]}, {"point": "saddle 2", "what": "Between the two ends of its descents, Si2–N5 breaks.", "unstable_mode_per_cm": "72i", "that_mode_mostly_changes": ["Si2–N5"], "free_energy_at_25_C_kJ_per_mol": {"ωB97M-V": -13.3, "PBE0-D3(BJ)": -10.0, "r²SCAN-D4": -22.6, "LC-ωPBE-D3(BJ)": -3.2, "CCSD(T)": -11.2, "ωB97M-V in C-PCM": -12.9}, "energy_without_thermal_terms_by_ωB97M-V_kJ_per_mol": -92.4, "centre": "Si2", "centre's_charge": 1.94, "centre's_neighbours": [{"atoms": "Si2–N5", "group": "NH₃, which leaves", "length_ang": 2.556, "bond_order": 0.17, "charge": -0.82, "hydrogen_bonds_accepted": 0}, {"atoms": "Si2–O1", "group": "OH", "length_ang": 1.626, "bond_order": 0.78, "charge": -0.96, "hydrogen_bonds_accepted": 0, "angle_from_the_leaving_atom": 83}, {"atoms": "Si2–O3", "group": "OH", "length_ang": 1.631, "bond_order": 0.77, "charge": -0.94, "hydrogen_bonds_accepted": 0, "angle_from_the_leaving_atom": 84}, {"atoms": "Si2–O4", "group": "OH", "length_ang": 1.653, "bond_order": 0.72, "charge": -0.92, "hydrogen_bonds_accepted": 0, "angle_from_the_leaving_atom": 81}, {"atoms": "Si2–F6", "group": "F", "length_ang": 1.647, "bond_order": 0.55, "charge": -0.63, "hydrogen_bonds_accepted": 0, "angle_from_the_leaving_atom": 176}]}, {"point": "the products' complex", "molecules": "SiH₃O₃F + NH₃ + F⁻ + 3 H₂O", "free_energy_at_25_C_kJ_per_mol": {"ωB97M-V": -33.7, "PBE0-D3(BJ)": -40.7, "r²SCAN-D4": -53.6, "LC-ωPBE-D3(BJ)": -26.7, "CCSD(T)": -30.9, "ωB97M-V in C-PCM": -40.8}, "energy_without_thermal_terms_by_ωB97M-V_kJ_per_mol": -119.8, "centre": "Si2", "centre's_charge": 1.97, "centre's_neighbours": [{"atoms": "Si2–N5", "group": "NH₃, which leaves", "length_ang": 3.701, "bond_order": 0, "charge": -0.8, "hydrogen_bonds_accepted": 1}, {"atoms": "Si2–O1", "group": "OH", "length_ang": 1.62, "bond_order": 0.79, "charge": -0.96, "hydrogen_bonds_accepted": 0}, {"atoms": "Si2–O3", "group": "OH", "length_ang": 1.63, "bond_order": 0.77, "charge": -0.95, "hydrogen_bonds_accepted": 0}, {"atoms": "Si2–O4", "group": "OH", "length_ang": 1.622, "bond_order": 0.78, "charge": -0.95, "hydrogen_bonds_accepted": 1}, {"atoms": "Si2–F6", "group": "F", "length_ang": 1.615, "bond_order": 0.61, "charge": -0.6, "hydrogen_bonds_accepted": 0}]}], "barrier": {"at_25_C_kJ_per_mol": {"ωB97M-V": 40.4, "PBE0-D3(BJ)": 37.9, "r²SCAN-D4": 23.2, "LC-ωPBE-D3(BJ)": 44.6, "CCSD(T)": 51.6, "ωB97M-V in C-PCM": 42.2}, "range_over_the_methods_kJ_per_mol": 28.4, "that_range_as_percent_of_ωB97M-V's_barrier": 70, "by_ωB97M-V_it_runs": "from the separate reactants to saddle 1", "its_parts_by_ωB97M-V_kJ_per_mol": {"energy_in_a_vacuum": 11.8, "the_continuum": -64.2, "zero_point_energy": 27.3, "thermal_enthalpy": -10.7, "minus_T_times_entropy": 76.2}, "the_same_rise_by_the_structures'_B3LYP-D4_kJ_per_mol": 35.4}, "rates": [{"celsius": 25, "barrier_by_ωB97M-V_kJ_per_mol": 40.4, "log10_of_the_rate_per_second_with_1_mol_per_L_of_etchant": {"ωB97M-V": 5.7, "PBE0-D3(BJ)": 6.1, "r²SCAN-D4": 8.7, "LC-ωPBE-D3(BJ)": 5.0, "CCSD(T)": 3.8, "ωB97M-V in C-PCM": 5.4}, "log10_of_the_dilute_rate_constant_from_the_separate_reactants_by_ωB97M-V_L_per_mol_s": 5.7}, {"celsius": 80, "barrier_by_ωB97M-V_kJ_per_mol": 53.8, "log10_of_the_rate_per_second_with_1_mol_per_L_of_etchant": {"ωB97M-V": 4.9, "PBE0-D3(BJ)": 5.3, "r²SCAN-D4": 7.5, "LC-ωPBE-D3(BJ)": 4.3, "CCSD(T)": 3.3, "ωB97M-V in C-PCM": 4.6}}], "net_reaction": {"about": "That bond's reaction with the neutral reagent, between separate molecules in the continuum with no explicit water, each at 1 mol/L but for water, which is pure. Against eight measured equilibria, ωB97M-V's net reactions are 28 kJ/mol (109%) too favourable for the four in which HF replaces a borate's OH, and 6 (47%) off on average for the rest. Against the NBS tables (Wagman et al., J. Phys. Chem. Ref. Data 11, Suppl. 2, 1982), ωB97M-V in SMD hydrates a lone HF 14 kJ/mol (43%) too weakly, and a water 4 kJ/mol (16%) too strongly, which by itself makes the side with HF too high.", "smiles": "F + N[Si](O)(O)O >> N + O[Si](O)(O)F", "free_energy_at_25_C_kJ_per_mol": {"ωB97M-V": -78.5, "PBE0-D3(BJ)": -75.1, "r²SCAN-D4": -83.5, "LC-ωPBE-D3(BJ)": -74.2, "CCSD(T)": -80.0, "ωB97M-V in C-PCM": -81.8}, "energy_without_thermal_terms_by_ωB97M-V_kJ_per_mol": -76.3}, "other_saddles_or_held_points": {"about": "These are the structures' own B3LYP-D4 energies, with no thermal terms, above the reactants' complex. None is on the paths above.", "list": [{"between": ["intermediate 1", "an adduct"], "is_a_saddle": true, "energy_kJ_per_mol": 37.1, "changing_bonds_ang": ["O–H 1.27", "F–H 1.09", "O–H 1.27", "O–H 1.15"]}, {"between": ["the reactants' complex", "an adduct"], "is_a_saddle": true, "energy_kJ_per_mol": 56.2, "changing_bonds_ang": ["Si–F 2.26"]}]}, "starts_in_the_search": 9949, "series": ["Si–NH₂, with NH₂ or OH on the centre, in which what changes is the number of OH groups on the centre", "Si(OH)₃ bound to N, in which what changes is the group that leaves", "M(OH)₃–NH₂, in which what changes is the element M", "Si(OH)₃–NH₂ with each etchant"], "structures_ang": {"the separate cluster": ["N -0.417 1.092 0.897", "Si 0.075 -0.104 -0.197", "O 1.586 -0.743 -0.027", "O -1.065 -1.280 -0.042", "O 0.206 0.508 -1.717", "H -0.840 0.843 1.788", "H 0.068 1.985 0.951", "H 1.810 -1.150 0.822", "H -0.874 -2.156 -0.409", "H -0.549 1.004 -2.066"], "the reactants' complex": ["O -0.654 -2.138 -0.265", "Si -0.947 -0.550 -0.413", "O -0.097 0.185 -1.578", "O -2.523 -0.289 -0.495", "N -0.350 0.216 1.142", "F 2.358 -0.395 -1.559", "F -3.407 1.965 -0.277", "O 2.501 0.222 0.969", "O 1.791 -2.866 -1.038", "O -1.466 2.835 1.164", "H 0.241 -2.484 -0.552", "H 0.900 -0.004 -1.630", "H 1.792 -3.389 -1.854", "H -0.669 -0.288 1.978", "H -0.691 1.204 1.234", "H 0.698 0.244 1.177", "H 2.871 1.111 1.066", "H 2.545 0.025 -0.008", "H 2.106 -1.955 -1.305", "H -2.920 0.680 -0.417", "H -2.273 2.572 0.629", "H -1.807 3.099 2.031"], "saddle 1": ["O -1.266 0.107 -0.994", "Si -1.260 0.631 0.524", "O -0.513 -0.265 1.650", "O -1.415 2.244 0.758", "N -3.009 0.215 1.015", "F 0.975 1.617 0.106", "F 0.474 -1.256 -2.113", "O 2.141 -0.294 1.385", "O 1.826 1.060 -2.328", "O 2.251 -2.280 -0.542", "H -0.527 -0.461 -1.424", "H 0.484 -0.342 1.640", "H -0.550 2.662 0.576", "H -3.701 0.661 0.400", "H -3.234 0.513 1.973", "H -3.189 -0.795 0.972", "H 2.251 -1.018 0.722", "H 1.888 0.505 0.848", "H 1.540 1.361 -1.428", "H 1.391 0.179 -2.391", "H 1.900 -3.113 -0.194", "H 1.542 -1.931 -1.157"], "intermediate 1": ["O 0.155 -2.283 -0.561", "Si -1.269 -1.405 -0.750", "O -1.844 -1.078 -2.289", "O -2.000 -0.734 0.573", "N -0.111 0.158 -1.015", "F -2.229 -2.814 -0.615", "F 1.338 1.121 1.253", "O 2.287 3.007 -0.278", "O -1.136 1.521 1.858", "O 2.053 -1.425 1.368", "H 0.007 -3.231 -0.431", "H -2.510 -1.710 -2.596", "H -1.686 0.120 0.957", "H 0.543 -0.006 -1.786", "H -0.657 0.985 -1.275", "H 0.457 0.428 -0.192", "H 1.955 2.298 0.336", "H 2.940 3.499 0.239", "H -0.156 1.440 1.677", "H -1.402 2.357 1.447", "H 1.429 -1.789 0.706", "H 1.836 -0.460 1.377"], "saddle 2": ["O -2.134 -0.423 0.188", "Si -1.325 -1.749 0.667", "O -0.210 -1.607 1.850", "O -1.162 -2.996 -0.406", "N 0.522 -0.774 -0.806", "F -2.512 -2.475 1.548", "F -1.037 1.792 -0.405", "O 1.943 0.025 1.847", "O 1.020 2.434 0.998", "O -0.637 1.904 -2.983", "H -1.663 0.430 -0.062", "H 0.578 -1.013 1.764", "H -0.499 -2.870 -1.097", "H 0.324 -0.843 -1.807", "H 0.571 0.225 -0.596", "H 1.455 -1.164 -0.658", "H 2.212 0.138 2.771", "H 1.646 0.927 1.553", "H 0.215 2.223 0.440", "H 1.638 2.875 0.397", "H -0.164 1.088 -3.203", "H -0.782 1.852 -2.000"], "the products' complex": ["O -1.938 0.509 1.999", "Si -1.490 -0.800 1.156", "O -0.068 -1.441 1.628", "O -1.538 -0.501 -0.437", "N -0.022 -1.908 -2.056", "F -2.583 -1.934 1.510", "F -0.217 2.333 1.772", "O -0.358 2.071 -0.857", "O 2.163 0.991 -1.080", "O 1.725 0.549 1.660", "H -1.293 1.294 1.957", "H 0.686 -0.783 1.664", "H -0.948 -1.075 -1.076", "H 0.764 -2.329 -1.553", "H -0.517 -2.671 -2.524", "H 0.379 -1.319 -2.791", "H -0.867 1.233 -0.861", "H -0.297 2.288 0.110", "H 2.091 0.182 -1.609", "H 1.257 1.392 -1.101", "H 2.009 0.634 0.721", "H 1.063 1.284 1.768"]}, "run_times": ["search by a learned potential (OrbMol-v2) plus a model of solvation, 2 runs (12 to 22 atoms): 333 to 1,208 s each on 16 vCPUs (AMD EPYC).", "convergence of saddles, with the descents to their ends, by B3LYP-D4 in C-PCM water, in PySCF, 4 runs (22 atoms): 348 to 549 s each on 8 vCPUs (AMD EPYC).", "relaxation of the lowest candidates by B3LYP-D4 in C-PCM water, in PySCF, 3 runs (22 atoms): 183 to 326 s each on 8 vCPUs (AMD EPYC).", "vibrations by B3LYP-D4 in C-PCM water, in PySCF, 5 runs (22 atoms): 289 to 533 s each on 16 vCPUs (AMD EPYC).", "search by a learned potential (OrbMol-v2) plus a model of solvation, 4 runs (2 to 10 atoms): 11 to 237 s each on 4 vCPUs (AMD EPYC).", "relaxation of the lowest candidates by B3LYP-D4 in C-PCM water, in PySCF, 5 runs (2 to 12 atoms): 12 to 105 s each on 4 vCPUs (AMD EPYC, Intel Xeon).", "vibrations by B3LYP-D4 in C-PCM water, in PySCF, 5 runs (2 to 12 atoms): 7 to 189 s each on 4 vCPUs (AMD EPYC).", "def2-TZVPD single points in PySCF, in four functionals in SMD water, and in ωB97M-V also in C-PCM and a vacuum, 10 runs (2 to 22 atoms): 11 to 615 s each on 4 vCPUs (AMD EPYC, Intel Xeon)."]}